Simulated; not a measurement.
{"formula": "Lu2PoO2", "space_group": "I4/mmm", "property": "refractive index and optical absorption", "method": {"name": "r²SCAN by independent particles, moved to HSE06's gap, without excitons, local fields, phonons or spin–orbit coupling", "program": "dft", "known_error": "In our tests on 54 crystals with direct gaps over 1.2 eV, it missed the refractive index measured below the gap by 3% on average, while Abbe numbers were about a quarter too high, and absorption near the edge was often only half the measured."}, "notes": ["If p, d or f levels of Po form a band edge, spin–orbit coupling mixes them, which can shrink the spread between polarisations.", "r²SCAN puts lutetium's filled 4f level too high, so it may form the valence top here or mix into it, where a real crystal's doesn't.", "Coordinates of k are in the reciprocal axes of the conventional cell.", "The remaining notes are on the crystal's structure and ground state.", "Nearly all the compounds of Po from which the hull is built are copies of like elements' compounds, so a missing competing phase is likelier than usual.", "With spin–orbit coupling a gap in r²SCAN is usually too narrow, so it needn't be nearer the real one than the gap without."], "caution": "Some of these results are doubtful; see the notes after them.", "structure": {"cell": {"a": 3.887, "c": 12.398}, "sites": [["Lu", "4e", 0, 0, 0.3338], ["Po", "2a", 0, 0, 0], ["O", "4d", 0, 0.5, 0.25]], "relaxed_in": "r²SCAN", "starting_structure": "a guess, made by putting other elements into another crystal's structure, with its cell estimated from like compounds, by learned potentials and a fit to DFT's volumes"}, "values": {"refractive_index_at_long_wavelengths": 2.78, "electronic_permittivity": 7.74, "refractive_index_at_589_nm": 3.23, "refractive_index_at_589_nm_by_polarisation": {"across c": 3.49, "along c": 2.63}, "birefringence_at_long_wavelengths": 0.413, "birefringence_at_589_nm": 0.859, "abbe_number": null, "onset_of_direct_absorption_at_1_per_μm_eV": 2.18, "onset_above_band_gap_eV": 1.38, "onset_of_direct_absorption_at_10_per_μm_eV": 2.38, "direct_absorption_at_589_nm_per_μm": 0, "efficiency_of_an_ideal_solar_cell_0.5_μm_thick_by_direct_absorption_percent": 4.7}, "ground_state": {"method": "r²SCAN", "program": "dft", "energy_above_hull_meV_per_atom": 0, "magnetic_order": "none"}, "notes_on_the_results": {"notes": ["Every transition is moved up by 0.18 eV, which makes the least direct gap 2.18 eV, as in HSE06. The band gap in HSE06 is 0.80 eV, and without phonons nothing is absorbed between the two.", "The transition across r²SCAN's least direct gap, at the zone-boundary point k = (0, 0, 1), is allowed: its Kane energy 2|p|²/m is 10.23 eV, as a mean over polarisations (15 across c and 0.00 along c). That is summed over the 2 transitions within about 0.03 eV of the lowest.", "Some polarisation reaches 1 per μm at 2.18 eV, and at 3.44 eV all of them do, a spread of 1.26 eV. By axis, it is first reached at 2.18 eV across c and 3.44 eV along c.", "Up to 9 eV, the mean ε₂, smoothed by 0.1 eV, has peaks of 8.4 at 3.5 eV and 13 at 5.5 eV.", "The mean index rises by 0.1948 from 656 to 486 nm, for an Abbe number of 11.5, which doesn't count, since the crystal absorbs at or near those wavelengths.", "Sunlight (AM1.5G) offers 54.4 mA/cm² above the band gap of 0.80 eV, of which a film 500 nm thick on a mirror, with no reflection at its front, absorbs 10.8 by direct transitions. With only the radiative loss of a perfect absorber with that gap, a film's efficiency would be 4.7%. With so indirect a gap a real film also absorbs with a phonon's help, as silicon does, and could be far more efficient.", "Spin–orbit coupling, which is left out, narrows the least direct gap by 0.79 eV, and may move the onsets by as much. The absorption at 589 nm could then be much stronger. A solar cell's efficiency could be far from this one.", "The onsets share the error of HSE06's gap. In our tests on 27 semiconductors to which it gave under 1 eV, HSE06 missed the measured gap by 0.2 eV on average.", "The remaining notes are on the crystal's structure and ground state.", "Spin–orbit coupling narrows the gap in r²SCAN little, if at all. In our tests on such compounds of Pb, Bi or Po, that gap was typically 20 to 30% narrower than HSE06's, which may itself be too wide."]}, "run_times": {"this_property": ["HSE06 single point with band energies (5 atoms, 147 k-points, bands at 5 k-points): 47 s on 16 vCPUs (Intel Xeon).", "r²SCAN single point with independent-particle optics, 2 runs (5 atoms, 400 k-points): 18 s (1 k-point for the optics, 19 empty bands) and 7.3 min (30 empty bands, k·p interpolation between the k-points) on 4 vCPUs (Intel Xeon).", "Together these used 43 vCPU-minutes."]}}